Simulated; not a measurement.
{"series": "A molecule breaks one of a surface atom's bonds (the proton's relay: H₂O; the surface: Ge(111), with one H on each top Ge atom; the site: 1; the bond: to *Ge (a back bond); the atom's end groups: H; the atom's bonds to the solid: 3)", "what_changes": "the etchant", "about": "These values are gathered from the members' own records, and the series may have further members that aren't given here. A pair of members is compared in the methods that have both. The methods disagree on it if two put it in opposite orders, each by more than any stated margin, and it's otherwise too close to tell if one is within that margin. Signs are counted likewise. A percentage is null where the mean size is within the margin. Agreement between methods doesn't show that they're right.", "quantities": [{"quantity": "the barrier from the lowest earlier minimum on the surface to the saddle, in eV", "methods_and_checks": ["Plane-wave PAW DFT on slabs in VASP 6.6.1, with no zero-point terms. A learned potential proposed the structures, r²SCAN+rVV10 converged them, and any other method is a single point on those. Where 17 saddles from the same search were set against experiments, mostly for small molecules on silicon and metals, r²SCAN+rVV10's energy from the gas was off by 0.38 eV on average (70% of their mean size), and too low in 16. Against seven measured activation energies of eliminations from silanes, halodisilanes and germanes in the gas, r²SCAN+rVV10 with zero-point terms was off by 0.18 eV on average (8%), and missed our mark on the changes between like reactions (0.28 eV off, or about 100% of their mean size). On those molecules ωB97M-V (7%) and CCSD(T) (5%) met our marks. The highest step of one atom's removal didn't predict the measured activation energies of eight whole etches of Si and SiO₂, and missed our mark. Three of those, all by halogens or their atoms, had a stage for which no path to a stable product was found, and the other five were off by 0.8 eV on average (about 80%). These checks, and any counts of repeated searches, are from calculations in our DFT code, another code. The quickest 26 of 28 steps that were searched afresh in both codes had the same sort of outcome, though in one a search found only a part of the path. Their r²SCAN+rVV10 barriers and other energies differed by a mean 0.018 eV (under 2%), and by at most 0.05 eV but for two reaction energies (0.13 and 0.28 eV), whose searches probably found different products. The other 2 weren't compared. RPBE has no dispersion term, so can put a state that dispersion binds, as it does a large adsorbed molecule, far too high. The methods' agreement is therefore also counted without it. A value “on a cluster” is a hybrid's on the slab, corrected to the named method on a cluster that is cut from it, and so isn't independent of that hybrid's."], "members": [{"member": "HF", "r²SCAN+rVV10": 2.29, "HSE06-D3(BJ)": 2.56, "rev-vdW-DF2": 2.12, "RPBE": 2.49, "ωB97M-V on a cluster": 2.59}, {"member": "H₂O", "r²SCAN+rVV10": 2.55, "HSE06-D3(BJ)": 2.75, "rev-vdW-DF2": 2.43, "RPBE": 2.88, "ωB97M-V on a cluster": 2.88}], "agreement": {"margin": 0.03, "all methods but RPBE and ωB97M-V on a cluster": {"on_each_member's_sign": {"agree": 2, "disagree": 0}, "on_each_pair's_order": {"agree": 1, "disagree": 0}}, "all methods": {"on_each_member's_sign": {"agree": 2, "disagree": 0}, "on_each_pair's_order": {"agree": 1, "disagree": 0}}, "HSE06-D3(BJ) against r²SCAN+rVV10": {"on_each_member's_sign": {"agree": 2, "disagree": 0}, "on_each_pair's_order": {"agree": 1, "disagree": 0}, "mean_difference": 0.235, "mean_absolute_difference_as_percent_of_the_mean_size": 9.7, "mean_absolute_difference_in_changes_between_members_as_percent_of_their_mean_size": 26.9}, "rev-vdW-DF2 against r²SCAN+rVV10": {"on_each_member's_sign": {"agree": 2, "disagree": 0}, "on_each_pair's_order": {"agree": 1, "disagree": 0}, "mean_difference": -0.145, "mean_absolute_difference_as_percent_of_the_mean_size": 6.0, "mean_absolute_difference_in_changes_between_members_as_percent_of_their_mean_size": 19.2}, "RPBE against r²SCAN+rVV10": {"on_each_member's_sign": {"agree": 2, "disagree": 0}, "on_each_pair's_order": {"agree": 1, "disagree": 0}, "mean_difference": 0.265, "mean_absolute_difference_as_percent_of_the_mean_size": 11.0, "mean_absolute_difference_in_changes_between_members_as_percent_of_their_mean_size": 50.0}, "ωB97M-V on a cluster against r²SCAN+rVV10": {"on_each_member's_sign": {"agree": 2, "disagree": 0}, "on_each_pair's_order": {"agree": 1, "disagree": 0}, "mean_difference": 0.315, "mean_absolute_difference_as_percent_of_the_mean_size": 13.0, "mean_absolute_difference_in_changes_between_members_as_percent_of_their_mean_size": 11.5}}}, {"quantity": "the largest rise on the whole way from the reactants to the products, any desorption included, in eV", "methods_and_checks": ["Plane-wave PAW DFT on slabs in VASP 6.6.1, with no zero-point terms. A learned potential proposed the structures, r²SCAN+rVV10 converged them, and any other method is a single point on those. Where 17 saddles from the same search were set against experiments, mostly for small molecules on silicon and metals, r²SCAN+rVV10's energy from the gas was off by 0.38 eV on average (70% of their mean size), and too low in 16. Against seven measured activation energies of eliminations from silanes, halodisilanes and germanes in the gas, r²SCAN+rVV10 with zero-point terms was off by 0.18 eV on average (8%), and missed our mark on the changes between like reactions (0.28 eV off, or about 100% of their mean size). On those molecules ωB97M-V (7%) and CCSD(T) (5%) met our marks. The highest step of one atom's removal didn't predict the measured activation energies of eight whole etches of Si and SiO₂, and missed our mark. Three of those, all by halogens or their atoms, had a stage for which no path to a stable product was found, and the other five were off by 0.8 eV on average (about 80%). These checks, and any counts of repeated searches, are from calculations in our DFT code, another code. The quickest 26 of 28 steps that were searched afresh in both codes had the same sort of outcome, though in one a search found only a part of the path. Their r²SCAN+rVV10 barriers and other energies differed by a mean 0.018 eV (under 2%), and by at most 0.05 eV but for two reaction energies (0.13 and 0.28 eV), whose searches probably found different products. The other 2 weren't compared. RPBE has no dispersion term, so can put a state that dispersion binds, as it does a large adsorbed molecule, far too high. The methods' agreement is therefore also counted without it. A value “on a cluster” is a hybrid's on the slab, corrected to the named method on a cluster that is cut from it, and so isn't independent of that hybrid's."], "members": [{"member": "HF", "r²SCAN+rVV10": 2.29, "HSE06-D3(BJ)": 2.56, "rev-vdW-DF2": 2.12, "RPBE": 2.49, "ωB97M-V on a cluster": 2.59}, {"member": "H₂O", "r²SCAN+rVV10": 2.55, "HSE06-D3(BJ)": 2.75, "rev-vdW-DF2": 2.43, "RPBE": 2.91, "ωB97M-V on a cluster": 2.88}], "agreement": {"margin": 0.03, "all methods but RPBE and ωB97M-V on a cluster": {"on_each_member's_sign": {"agree": 2, "disagree": 0}, "on_each_pair's_order": {"agree": 1, "disagree": 0}}, "all methods": {"on_each_member's_sign": {"agree": 2, "disagree": 0}, "on_each_pair's_order": {"agree": 1, "disagree": 0}}, "HSE06-D3(BJ) against r²SCAN+rVV10": {"on_each_member's_sign": {"agree": 2, "disagree": 0}, "on_each_pair's_order": {"agree": 1, "disagree": 0}, "mean_difference": 0.235, "mean_absolute_difference_as_percent_of_the_mean_size": 9.7, "mean_absolute_difference_in_changes_between_members_as_percent_of_their_mean_size": 26.9}, "rev-vdW-DF2 against r²SCAN+rVV10": {"on_each_member's_sign": {"agree": 2, "disagree": 0}, "on_each_pair's_order": {"agree": 1, "disagree": 0}, "mean_difference": -0.145, "mean_absolute_difference_as_percent_of_the_mean_size": 6.0, "mean_absolute_difference_in_changes_between_members_as_percent_of_their_mean_size": 19.2}, "RPBE against r²SCAN+rVV10": {"on_each_member's_sign": {"agree": 2, "disagree": 0}, "on_each_pair's_order": {"agree": 1, "disagree": 0}, "mean_difference": 0.28, "mean_absolute_difference_as_percent_of_the_mean_size": 11.6, "mean_absolute_difference_in_changes_between_members_as_percent_of_their_mean_size": 61.5}, "ωB97M-V on a cluster against r²SCAN+rVV10": {"on_each_member's_sign": {"agree": 2, "disagree": 0}, "on_each_pair's_order": {"agree": 1, "disagree": 0}, "mean_difference": 0.315, "mean_absolute_difference_as_percent_of_the_mean_size": 13.0, "mean_absolute_difference_in_changes_between_members_as_percent_of_their_mean_size": 11.5}}}, {"quantity": "the saddle's energy from the gas, in eV", "methods_and_checks": ["Plane-wave PAW DFT on slabs in VASP 6.6.1, with no zero-point terms. A learned potential proposed the structures, r²SCAN+rVV10 converged them, and any other method is a single point on those. Where 17 saddles from the same search were set against experiments, mostly for small molecules on silicon and metals, r²SCAN+rVV10's energy from the gas was off by 0.38 eV on average (70% of their mean size), and too low in 16. Against seven measured activation energies of eliminations from silanes, halodisilanes and germanes in the gas, r²SCAN+rVV10 with zero-point terms was off by 0.18 eV on average (8%), and missed our mark on the changes between like reactions (0.28 eV off, or about 100% of their mean size). On those molecules ωB97M-V (7%) and CCSD(T) (5%) met our marks. The highest step of one atom's removal didn't predict the measured activation energies of eight whole etches of Si and SiO₂, and missed our mark. Three of those, all by halogens or their atoms, had a stage for which no path to a stable product was found, and the other five were off by 0.8 eV on average (about 80%). These checks, and any counts of repeated searches, are from calculations in our DFT code, another code. The quickest 26 of 28 steps that were searched afresh in both codes had the same sort of outcome, though in one a search found only a part of the path. Their r²SCAN+rVV10 barriers and other energies differed by a mean 0.018 eV (under 2%), and by at most 0.05 eV but for two reaction energies (0.13 and 0.28 eV), whose searches probably found different products. The other 2 weren't compared. RPBE has no dispersion term, so can put a state that dispersion binds, as it does a large adsorbed molecule, far too high. The methods' agreement is therefore also counted without it. A value “on a cluster” is a hybrid's on the slab, corrected to the named method on a cluster that is cut from it, and so isn't independent of that hybrid's."], "members": [{"member": "HF", "r²SCAN+rVV10": 1.57, "HSE06-D3(BJ)": 1.92, "rev-vdW-DF2": 1.47, "RPBE": 2.3, "ωB97M-V on a cluster": 1.97}, {"member": "H₂O", "r²SCAN+rVV10": 2.01, "HSE06-D3(BJ)": 2.27, "rev-vdW-DF2": 1.95, "RPBE": 2.91, "ωB97M-V on a cluster": 2.41}], "agreement": {"margin": 0.03, "all methods but RPBE and ωB97M-V on a cluster": {"on_each_member's_sign": {"agree": 2, "disagree": 0}, "on_each_pair's_order": {"agree": 1, "disagree": 0}}, "all methods": {"on_each_member's_sign": {"agree": 2, "disagree": 0}, "on_each_pair's_order": {"agree": 1, "disagree": 0}}, "HSE06-D3(BJ) against r²SCAN+rVV10": {"on_each_member's_sign": {"agree": 2, "disagree": 0}, "on_each_pair's_order": {"agree": 1, "disagree": 0}, "mean_difference": 0.305, "mean_absolute_difference_as_percent_of_the_mean_size": 17.0, "mean_absolute_difference_in_changes_between_members_as_percent_of_their_mean_size": 20.5}, "rev-vdW-DF2 against r²SCAN+rVV10": {"on_each_member's_sign": {"agree": 2, "disagree": 0}, "on_each_pair's_order": {"agree": 1, "disagree": 0}, "mean_difference": -0.08, "mean_absolute_difference_as_percent_of_the_mean_size": 4.5, "mean_absolute_difference_in_changes_between_members_as_percent_of_their_mean_size": 9.1}, "RPBE against r²SCAN+rVV10": {"on_each_member's_sign": {"agree": 2, "disagree": 0}, "on_each_pair's_order": {"agree": 1, "disagree": 0}, "mean_difference": 0.815, "mean_absolute_difference_as_percent_of_the_mean_size": 45.5, "mean_absolute_difference_in_changes_between_members_as_percent_of_their_mean_size": 38.6}, "ωB97M-V on a cluster against r²SCAN+rVV10": {"on_each_member's_sign": {"agree": 2, "disagree": 0}, "on_each_pair's_order": {"agree": 1, "disagree": 0}, "mean_difference": 0.4, "mean_absolute_difference_as_percent_of_the_mean_size": 22.3, "mean_absolute_difference_in_changes_between_members_as_percent_of_their_mean_size": 0.0}}}, {"quantity": "the adsorption energy, in eV", "methods_and_checks": ["Plane-wave PAW DFT on slabs in VASP 6.6.1, with no zero-point terms. A learned potential proposed the structures, r²SCAN+rVV10 converged them, and any other method is a single point on those. Where 17 saddles from the same search were set against experiments, mostly for small molecules on silicon and metals, r²SCAN+rVV10's energy from the gas was off by 0.38 eV on average (70% of their mean size), and too low in 16. Against seven measured activation energies of eliminations from silanes, halodisilanes and germanes in the gas, r²SCAN+rVV10 with zero-point terms was off by 0.18 eV on average (8%), and missed our mark on the changes between like reactions (0.28 eV off, or about 100% of their mean size). On those molecules ωB97M-V (7%) and CCSD(T) (5%) met our marks. The highest step of one atom's removal didn't predict the measured activation energies of eight whole etches of Si and SiO₂, and missed our mark. Three of those, all by halogens or their atoms, had a stage for which no path to a stable product was found, and the other five were off by 0.8 eV on average (about 80%). These checks, and any counts of repeated searches, are from calculations in our DFT code, another code. The quickest 26 of 28 steps that were searched afresh in both codes had the same sort of outcome, though in one a search found only a part of the path. Their r²SCAN+rVV10 barriers and other energies differed by a mean 0.018 eV (under 2%), and by at most 0.05 eV but for two reaction energies (0.13 and 0.28 eV), whose searches probably found different products. The other 2 weren't compared. RPBE has no dispersion term, so can put a state that dispersion binds, as it does a large adsorbed molecule, far too high. The methods' agreement is therefore also counted without it. A value “on a cluster” is a hybrid's on the slab, corrected to the named method on a cluster that is cut from it, and so isn't independent of that hybrid's."], "members": [{"member": "HF", "r²SCAN+rVV10": -0.72, "HSE06-D3(BJ)": -0.64, "rev-vdW-DF2": -0.65, "RPBE": -0.19, "ωB97M-V on a cluster": -0.62}, {"member": "H₂O", "r²SCAN+rVV10": -0.54, "HSE06-D3(BJ)": -0.47, "rev-vdW-DF2": -0.48, "RPBE": 0.03, "ωB97M-V on a cluster": -0.47}], "agreement": {"margin": 0.03, "all methods but RPBE and ωB97M-V on a cluster": {"on_each_member's_sign": {"agree": 2, "disagree": 0}, "on_each_pair's_order": {"agree": 1, "disagree": 0}}, "all methods": {"on_each_member's_sign": {"agree": 1, "disagree": 0, "too_close_to_tell": 1}, "on_each_pair's_order": {"agree": 1, "disagree": 0}}, "HSE06-D3(BJ) against r²SCAN+rVV10": {"on_each_member's_sign": {"agree": 2, "disagree": 0}, "on_each_pair's_order": {"agree": 1, "disagree": 0}, "mean_difference": 0.075, "mean_absolute_difference_as_percent_of_the_mean_size": 11.9, "mean_absolute_difference_in_changes_between_members_as_percent_of_their_mean_size": 5.6}, "rev-vdW-DF2 against r²SCAN+rVV10": {"on_each_member's_sign": {"agree": 2, "disagree": 0}, "on_each_pair's_order": {"agree": 1, "disagree": 0}, "mean_difference": 0.065, "mean_absolute_difference_as_percent_of_the_mean_size": 10.3, "mean_absolute_difference_in_changes_between_members_as_percent_of_their_mean_size": 5.6}, "RPBE against r²SCAN+rVV10": {"on_each_member's_sign": {"agree": 1, "disagree": 0, "too_close_to_tell": 1}, "on_each_pair's_order": {"agree": 1, "disagree": 0}, "mean_difference": 0.55, "mean_absolute_difference_as_percent_of_the_mean_size": 87.3, "mean_absolute_difference_in_changes_between_members_as_percent_of_their_mean_size": 22.2}, "ωB97M-V on a cluster against r²SCAN+rVV10": {"on_each_member's_sign": {"agree": 2, "disagree": 0}, "on_each_pair's_order": {"agree": 1, "disagree": 0}, "mean_difference": 0.085, "mean_absolute_difference_as_percent_of_the_mean_size": 13.5, "mean_absolute_difference_in_changes_between_members_as_percent_of_their_mean_size": 16.7}}}, {"quantity": "the reaction energy, in eV", "methods_and_checks": ["Plane-wave PAW DFT on slabs in VASP 6.6.1, with no zero-point terms. A learned potential proposed the structures, r²SCAN+rVV10 converged them, and any other method is a single point on those. Where 17 saddles from the same search were set against experiments, mostly for small molecules on silicon and metals, r²SCAN+rVV10's energy from the gas was off by 0.38 eV on average (70% of their mean size), and too low in 16. Against seven measured activation energies of eliminations from silanes, halodisilanes and germanes in the gas, r²SCAN+rVV10 with zero-point terms was off by 0.18 eV on average (8%), and missed our mark on the changes between like reactions (0.28 eV off, or about 100% of their mean size). On those molecules ωB97M-V (7%) and CCSD(T) (5%) met our marks. The highest step of one atom's removal didn't predict the measured activation energies of eight whole etches of Si and SiO₂, and missed our mark. Three of those, all by halogens or their atoms, had a stage for which no path to a stable product was found, and the other five were off by 0.8 eV on average (about 80%). These checks, and any counts of repeated searches, are from calculations in our DFT code, another code. The quickest 26 of 28 steps that were searched afresh in both codes had the same sort of outcome, though in one a search found only a part of the path. Their r²SCAN+rVV10 barriers and other energies differed by a mean 0.018 eV (under 2%), and by at most 0.05 eV but for two reaction energies (0.13 and 0.28 eV), whose searches probably found different products. The other 2 weren't compared. RPBE has no dispersion term, so can put a state that dispersion binds, as it does a large adsorbed molecule, far too high. The methods' agreement is therefore also counted without it. A value “on a cluster” is a hybrid's on the slab, corrected to the named method on a cluster that is cut from it, and so isn't independent of that hybrid's."], "members": [{"member": "HF", "note": "It's to the lowest product found. The path's own is +0.55 eV in r²SCAN+rVV10. ", "r²SCAN+rVV10": 0.41, "HSE06-D3(BJ)": 0.6, "rev-vdW-DF2": 0.46, "RPBE": 0.82}, {"member": "H₂O", "r²SCAN+rVV10": 0.9, "HSE06-D3(BJ)": 1.04, "rev-vdW-DF2": 0.91, "RPBE": 1.34, "ωB97M-V on a cluster": 0.93}], "agreement": {"margin": 0.03, "all methods but RPBE and ωB97M-V on a cluster": {"on_each_member's_sign": {"agree": 2, "disagree": 0}, "on_each_pair's_order": {"agree": 1, "disagree": 0}}, "all methods": {"on_each_member's_sign": {"agree": 2, "disagree": 0}, "on_each_pair's_order": {"agree": 1, "disagree": 0}}, "HSE06-D3(BJ) against r²SCAN+rVV10": {"on_each_member's_sign": {"agree": 2, "disagree": 0}, "on_each_pair's_order": {"agree": 1, "disagree": 0}, "mean_difference": 0.165, "mean_absolute_difference_as_percent_of_the_mean_size": 25.2, "mean_absolute_difference_in_changes_between_members_as_percent_of_their_mean_size": 10.2}, "rev-vdW-DF2 against r²SCAN+rVV10": {"on_each_member's_sign": {"agree": 2, "disagree": 0}, "on_each_pair's_order": {"agree": 1, "disagree": 0}, "mean_difference": 0.03, "mean_absolute_difference_as_percent_of_the_mean_size": 4.6, "mean_absolute_difference_in_changes_between_members_as_percent_of_their_mean_size": 8.2}, "RPBE against r²SCAN+rVV10": {"on_each_member's_sign": {"agree": 2, "disagree": 0}, "on_each_pair's_order": {"agree": 1, "disagree": 0}, "mean_difference": 0.425, "mean_absolute_difference_as_percent_of_the_mean_size": 64.9, "mean_absolute_difference_in_changes_between_members_as_percent_of_their_mean_size": 6.1}}}]}